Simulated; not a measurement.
{"series": "The ions of MoCl₂₋ₙ(OH)ₙ, in the gas", "what_changes": "the number of Cl ligands that OH replaces, n", "about": "These values are gathered from the members' own records, and the series may have further members that aren't given here. A pair of members is compared in the methods that have both. The methods disagree on it if two put it in opposite orders, each by more than any stated margin, and it's otherwise too close to tell if one is within that margin. Signs are counted likewise. A percentage is null where the mean size is within the margin. Agreement between methods doesn't show that they're right.", "quantities": [{"quantity": "the vertical ionisation energy, in eV", "methods_and_checks": ["Single points in PySCF, in a triple-zeta basis with diffuse functions (quadruple zeta for CCSD(T)), on ωB97X-D3(BJ) structures, with a shared spin–orbit shift and, unless the value is vertical, zero-point energy. A member may never have been made. The check that follows covers only the members that are marked as within it. On 24 measured vertical ionisation energies of transition metals' compounds (d⁰ and d¹⁰ halides and oxides, metallocenes and two carbonyls), ωB97M-V is off by a mean of 0.22 eV (2.3%), which passes the limit of 5% that was set beforehand, as do its trends."], "members": [{"member": "MoCl2", "ωB97M-V": 8.88, "PBE0-D3(BJ)": 8.83, "r²SCAN-D4": 8.67, "B2GP-PLYP-D3(BJ)": 8.73, "CCSD(T)": 8.78}, {"member": "MoCl(OH)", "ωB97M-V": 8.28, "PBE0-D3(BJ)": 8.31, "r²SCAN-D4": 8.25, "B2GP-PLYP-D3(BJ)": 8.26, "CCSD(T)": 8.34}, {"member": "Mo(OH)2", "ωB97M-V": 7.82, "PBE0-D3(BJ)": 7.92, "r²SCAN-D4": 7.99, "B2GP-PLYP-D3(BJ)": 7.87, "CCSD(T)": 7.98}], "agreement": {"margin": 0.05, "all methods": {"on_each_member's_sign": {"agree": 3, "disagree": 0}, "on_each_pair's_order": {"agree": 3, "disagree": 0}}, "PBE0-D3(BJ) against ωB97M-V": {"on_each_member's_sign": {"agree": 3, "disagree": 0}, "on_each_pair's_order": {"agree": 3, "disagree": 0}, "mean_difference": 0.0267, "mean_absolute_difference_as_percent_of_the_mean_size": 0.7, "mean_absolute_difference_in_changes_between_members_as_percent_of_their_mean_size": 14.2}, "r²SCAN-D4 against ωB97M-V": {"on_each_member's_sign": {"agree": 3, "disagree": 0}, "on_each_pair's_order": {"agree": 3, "disagree": 0}, "mean_difference": -0.0233, "mean_absolute_difference_as_percent_of_the_mean_size": 1.6, "mean_absolute_difference_in_changes_between_members_as_percent_of_their_mean_size": 35.8}, "B2GP-PLYP-D3(BJ) against ωB97M-V": {"on_each_member's_sign": {"agree": 3, "disagree": 0}, "on_each_pair's_order": {"agree": 3, "disagree": 0}, "mean_difference": -0.04, "mean_absolute_difference_as_percent_of_the_mean_size": 0.9, "mean_absolute_difference_in_changes_between_members_as_percent_of_their_mean_size": 18.9}, "CCSD(T) against ωB97M-V": {"on_each_member's_sign": {"agree": 3, "disagree": 0}, "on_each_pair's_order": {"agree": 3, "disagree": 0}, "mean_difference": 0.04, "mean_absolute_difference_as_percent_of_the_mean_size": 1.3, "mean_absolute_difference_in_changes_between_members_as_percent_of_their_mean_size": 24.5}}}, {"quantity": "the adiabatic ionisation energy, in eV", "methods_and_checks": ["Single points in PySCF, in a triple-zeta basis with diffuse functions (quadruple zeta for CCSD(T)), on ωB97X-D3(BJ) structures, with a shared spin–orbit shift and, unless the value is vertical, zero-point energy. A member may never have been made. Each ion has the lowest form that any start reached. Other isomers weren't searched for, and may lie lower. The check that follows covers only the members that are marked as within it. On 23 measured adiabatic ionisation energies of transition metals' compounds (small oxides, carbonyls, Cp compounds and three monofluorides), ωB97M-V is off by a mean of 0.22 eV (2.9%), which passes the limit of 5% that was set beforehand, as do its trends."], "members": [{"member": "MoCl2", "ωB97M-V": 8.69, "PBE0-D3(BJ)": 8.64, "r²SCAN-D4": 8.52, "B2GP-PLYP-D3(BJ)": 8.56, "CCSD(T)": 8.62}, {"member": "MoCl(OH)", "ωB97M-V": 7.9, "PBE0-D3(BJ)": 7.89, "r²SCAN-D4": 7.8, "B2GP-PLYP-D3(BJ)": 7.8, "CCSD(T)": 7.86}, {"member": "Mo(OH)2", "ωB97M-V": 7.06, "PBE0-D3(BJ)": 7.08, "r²SCAN-D4": 7.02, "B2GP-PLYP-D3(BJ)": 6.96, "CCSD(T)": 7.02}], "agreement": {"margin": 0.05, "all methods": {"on_each_member's_sign": {"agree": 3, "disagree": 0}, "on_each_pair's_order": {"agree": 3, "disagree": 0}}, "PBE0-D3(BJ) against ωB97M-V": {"on_each_member's_sign": {"agree": 3, "disagree": 0}, "on_each_pair's_order": {"agree": 3, "disagree": 0}, "mean_difference": -0.0133, "mean_absolute_difference_as_percent_of_the_mean_size": 0.3, "mean_absolute_difference_in_changes_between_members_as_percent_of_their_mean_size": 4.3}, "r²SCAN-D4 against ωB97M-V": {"on_each_member's_sign": {"agree": 3, "disagree": 0}, "on_each_pair's_order": {"agree": 3, "disagree": 0}, "mean_difference": -0.103, "mean_absolute_difference_as_percent_of_the_mean_size": 1.3, "mean_absolute_difference_in_changes_between_members_as_percent_of_their_mean_size": 8.0}, "B2GP-PLYP-D3(BJ) against ωB97M-V": {"on_each_member's_sign": {"agree": 3, "disagree": 0}, "on_each_pair's_order": {"agree": 3, "disagree": 0}, "mean_difference": -0.11, "mean_absolute_difference_as_percent_of_the_mean_size": 1.4, "mean_absolute_difference_in_changes_between_members_as_percent_of_their_mean_size": 1.8}, "CCSD(T) against ωB97M-V": {"on_each_member's_sign": {"agree": 3, "disagree": 0}, "on_each_pair's_order": {"agree": 3, "disagree": 0}, "mean_difference": -0.05, "mean_absolute_difference_as_percent_of_the_mean_size": 0.6, "mean_absolute_difference_in_changes_between_members_as_percent_of_their_mean_size": 1.8}}}, {"quantity": "the adiabatic electron affinity, in eV", "methods_and_checks": ["Single points in PySCF, in a triple-zeta basis with diffuse functions (quadruple zeta for CCSD(T)), on ωB97X-D3(BJ) structures, with a shared spin–orbit shift and, unless the value is vertical, zero-point energy. A member may never have been made. Each ion has the lowest form that any start reached. Other isomers weren't searched for, and may lie lower. The check that follows covers only the members that are marked as within it. On 36 measured adiabatic electron affinities of transition metals' compounds (mostly oxides and carbonyls, with only two halides), ωB97M-V is off by a mean of 0.20 eV (9.8%), which passes the limit of 12% that was set beforehand, as do its trends."], "members": [{"member": "MoCl2", "ωB97M-V": 2.35, "PBE0-D3(BJ)": 2.38, "r²SCAN-D4": 2.34, "B2GP-PLYP-D3(BJ)": 2.36, "CCSD(T)": 2.45}, {"member": "MoCl(OH)", "ωB97M-V": 1.44, "PBE0-D3(BJ)": 1.48, "r²SCAN-D4": 1.45, "B2GP-PLYP-D3(BJ)": 1.46, "CCSD(T)": 1.55}, {"member": "Mo(OH)2", "note": "In the reference determinant of B2GP-PLYP-D3(BJ), Mo(OH)2⁻ is a mixture of spins (⟨S²⟩ is 4.06, against 3.75 for a pure quartet), which makes B2GP-PLYP-D3(BJ) less sure.", "ωB97M-V": 0.84, "PBE0-D3(BJ)": 0.59, "r²SCAN-D4": 0.52, "B2GP-PLYP-D3(BJ)": 0.72, "CCSD(T)": 0.87}], "agreement": {"margin": 0.05, "all methods": {"on_each_member's_sign": {"agree": 3, "disagree": 0}, "on_each_pair's_order": {"agree": 3, "disagree": 0}}, "PBE0-D3(BJ) against ωB97M-V": {"on_each_member's_sign": {"agree": 3, "disagree": 0}, "on_each_pair's_order": {"agree": 3, "disagree": 0}, "mean_difference": -0.06, "mean_absolute_difference_as_percent_of_the_mean_size": 6.9, "mean_absolute_difference_in_changes_between_members_as_percent_of_their_mean_size": 19.2}, "r²SCAN-D4 against ωB97M-V": {"on_each_member's_sign": {"agree": 3, "disagree": 0}, "on_each_pair's_order": {"agree": 3, "disagree": 0}, "mean_difference": -0.107, "mean_absolute_difference_as_percent_of_the_mean_size": 7.3, "mean_absolute_difference_in_changes_between_members_as_percent_of_their_mean_size": 21.9}, "B2GP-PLYP-D3(BJ) against ωB97M-V": {"on_each_member's_sign": {"agree": 3, "disagree": 0}, "on_each_pair's_order": {"agree": 3, "disagree": 0}, "mean_difference": -0.03, "mean_absolute_difference_as_percent_of_the_mean_size": 3.2, "mean_absolute_difference_in_changes_between_members_as_percent_of_their_mean_size": 9.3}, "CCSD(T) against ωB97M-V": {"on_each_member's_sign": {"agree": 3, "disagree": 0}, "on_each_pair's_order": {"agree": 3, "disagree": 0}, "mean_difference": 0.08, "mean_absolute_difference_as_percent_of_the_mean_size": 5.2, "mean_absolute_difference_in_changes_between_members_as_percent_of_their_mean_size": 5.3}}}, {"quantity": "the peak of the total cross section for ionisation by electrons, in Å²", "methods_and_checks": ["The binary-encounter-Bethe (BEB) model, on PySCF's Hartree–Fock orbitals with its threshold moved to DFT's ionisation energy, or on G₀W₀'s levels from ωB97X-D3(BJ). Both have core potentials beyond Ne. On 1 measured peak cross section of a transition metal's compound, BEB on Hartree–Fock's levels is off by 0.30 Å² (2.0%), but that is too few to judge."], "members": [{"member": "MoCl2", "BEB on Hartree–Fock's levels": 11.1, "BEB on G₀W₀'s levels": 12.7}, {"member": "MoCl(OH)", "BEB on Hartree–Fock's levels": 9.81, "BEB on G₀W₀'s levels": 11.5}, {"member": "Mo(OH)2", "BEB on Hartree–Fock's levels": 8.54, "BEB on G₀W₀'s levels": 10.3}], "agreement": {"BEB on G₀W₀'s levels against BEB on Hartree–Fock's levels": {"on_each_member's_sign": {"agree": 3, "disagree": 0}, "on_each_pair's_order": {"agree": 3, "disagree": 0}, "mean_difference": 1.68, "mean_absolute_difference_as_percent_of_the_mean_size": 17.1, "mean_absolute_difference_in_changes_between_members_as_percent_of_their_mean_size": 6.3}}}, {"quantity": "the mean static electronic polarisability, in Å³", "methods_and_checks": ["ωB97M-V without its VV10 term, in PySCF, with all electrons in x2c-TZVPPall and diffuse functions. The polarisability is the electronic part alone, from the dipole in small static fields. The check that follows covers only the members that are marked as within it. On 16 measured polarisabilities (of hydrides, halides, three metallocenes and OsO4), ωB97M-V is off by a mean of 0.31 Å³ (3.6%), which passes the limit of 6% that was set beforehand, as do its trends."], "members": [{"member": "MoCl2", "ωB97M-V": 10.7}, {"member": "MoCl(OH)", "ωB97M-V": 9.54}, {"member": "Mo(OH)2", "ωB97M-V": 8.55}]}]}